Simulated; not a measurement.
{"material": "amorphous Ge₄₄In₁₁Se₂₆Te₁₉", "nominal_atomic_percent": {"Ge": 44.0, "In": 11.0, "Se": 26.0, "Te": 19.0}, "how_its_cells_were_made": "A learned potential (a NEP) cooled 6 melts of about 99 atoms (starting temperature 1200 K) at 0.7 K/ps, under 0.3 GPa, and another, PET-MAD, annealed them. VASP, in r²SCAN+rVV10 without spin, then relaxed each glass's atoms and volume at 0 K. The melts were cooled under a load, which was chosen to bring six trial glasses near their measured densities. So fast a quench leaves more disorder than a real glass has, and the composition may really crystallise or unmix.", "cells": 6, "density": {"method": "The volume that VASP's r²SCAN+rVV10 gave after the learned potential's quench.", "known_error": "It was about 4% under the measured density in 32 chalcogenide glasses and films.", "g_per_cm3": 5.37}, "thermal_conductivity": {"method": "Calculated by the harmonic theory of Allen and Feldman, in r²SCAN+rVV10 without spin, by our plane-wave PAW DFT code. That relaxed each cell's atoms again at its volume, to 0.003 eV/Å, and found its force constants by perturbation theory, at 300 eV and Γ. They were interpolated to 4×4×4 wavevectors, with the long-ranged forces of the Born charges. Those forces are left out in cells 1, 2, 3, 4 and 6, and the levels there are smeared by 0.05 eV. A mode's diffusivity sums its couplings to the others by the heat flux, and we gave that sum's delta function a Gaussian's standard deviation of 0.36 to 0.41 meV, which is four spacings of the lower half of the modes. The modes have Bose–Einstein statistics, and the structure is frozen at every temperature. Anharmonicity, the long free paths of sound waves, any electrons' heat and a film's interfaces are left out.", "known_error": "It usually reads low, and it failed its check on changes. For about 35 chalcogenide glasses and films at room temperature, it gave a median of about 0.75 of the measured value, and 0.6 to 1.15 for eight in ten. Most bulk selenides read about 0.7, as did Ge₂Sb₂Te₅, the best-measured film, while one laboratory's films and two Te-rich glasses mostly read high. It followed the changes among bulk Ge–Ga–Se glasses, but among like tellurides it did worse than assuming none. Other temperatures are unchecked, and many such glasses soften or crystallise below 600 K.", "numerical_tests": "In tests on about ten chalcogenide cells, another k-point moved the value at 300 K by up to 4%, and the recommended 500 eV by about 1% at most. Leaving out the Born charges' forces lowered it by 2 to 6%. VASP's force constants, with our own sum, gave 7% more in one cell. Twice the atoms moved GeSe₂'s by −1 ± 3%.", "at_300_k_w_per_m_k": 0.197, "its_standard_error_over_the_cells": 0.003, "by_cell_at_300_k_w_per_m_k": {"1": 0.187, "2": 0.203, "3": 0.21, "4": 0.192, "5": 0.199, "6": 0.194}, "thermal_diffusivity_at_300_k_mm2_per_s": 0.137, "by_temperature_w_per_m_k": {"100 K": 0.177, "150 K": 0.189, "200 K": 0.194, "250 K": 0.196, "300 K": 0.197, "400 K": 0.199, "500 K": 0.199, "600 K": 0.2}, "notes_on_the_results": {"cautions": ["Cell 1: Its response to a field was very uneven, or off by over 10% by the program's estimate, so it was run again without the field.", "Cell 4: Its response to a field was very uneven, or off by over 10% by the program's estimate, so it was run again without the field."]}}, "minimum_thermal_conductivity": {"method": "Cahill and Pohl's formula, for comparison, with the speeds of sound from Voigt's averages of VASP's r²SCAN+rVV10 elastic constants. For those a learned potential proposed how the ions follow a strain.", "known_error": "It reads high. For about 35 chalcogenides, the value at 300 K was a median 1.3 times the measured one, and 1.1 to 2.1 for eight in ten. Such cells' Young's moduli average about 14% under the measured ones, so the speeds are probably a little low.", "longitudinal_and_transverse_speeds_km_per_s": [2.96, 1.62], "at_300_k_w_per_m_k": 0.37, "at_high_temperature_w_per_m_k": 0.38}, "thermodynamics": {"method": "Our harmonic sums over the same r²SCAN+rVV10 modes of our DFT code, at constant volume.", "known_error": "They weren't checked against measurements. They leave out anharmonicity, expansion, the glass transition and the configurational entropy.", "heat_capacity_j_per_g_k": {"100 K": 0.207, "150 K": 0.24, "200 K": 0.256, "250 K": 0.264, "300 K": 0.268, "400 K": 0.273, "500 K": 0.275, "600 K": 0.276}, "vibrational_entropy_at_300_k_j_per_k_and_mole_of_atoms": 42.4, "zero_point_energy_mev_per_atom": 23.8}, "vibrations": {"method": "Our sums over the same harmonic r²SCAN+rVV10 modes and Allen–Feldman diffusivities of our DFT code, with the cells pooled. A participation ratio is 1 where all atoms share a mode's energy equally.", "known_error": "They weren't checked against measurements. In four cells of various glasses, VASP's wavenumbers agreed within about 5 cm⁻¹ (root mean square). So small a cell describes the lowest band poorly, and overstates a localised mode's participation ratio.", "columns": ["per cent of the modes", "their mean diffusivity in mm²/s", "per cent of the conductivity at 300 K", "their mean participation ratio at Γ", "per cent of the infrared intensity at Γ, by the Born charges of cell 5"], "by_wavenumber_per_cm": {"0 to 20": [1.3, 0.723, 7.0, 0.2, 0.3], "20 to 40": [7.7, 0.328, 19.0, 0.39, 2.5], "40 to 60": [12.2, 0.241, 22.3, 0.46, 5.1], "60 to 80": [12.9, 0.194, 18.7, 0.49, 5.5], "80 to 100": [10.5, 0.142, 11.1, 0.42, 6.2], "100 to 120": [7.0, 0.106, 5.5, 0.33, 7.6], "120 to 140": [6.4, 0.081, 3.8, 0.27, 9.3], "140 to 160": [7.1, 0.076, 3.9, 0.27, 14.2], "160 to 180": [7.6, 0.063, 3.5, 0.26, 18.8], "180 to 200": [7.1, 0.045, 2.3, 0.22, 7.6], "200 to 220": [6.8, 0.031, 1.5, 0.16, 8.4], "220 to 240": [5.6, 0.023, 0.9, 0.13, 6.7], "240 to 260": [4.4, 0.012, 0.4, 0.09, 3.9], "260 to 280": [3.0, 0.008, 0.2, 0.07, 2.5], "280 to 300": [0.7, 0.006, 0.0, 0.04, 1.4]}}, "run_times": ["r²SCAN+rVV10 relaxation, perturbation theory with a field and Allen–Feldman sums in our DFT code, 3 runs (95 to 101 atoms): 831 to 1,019 s each on 16 vCPUs (AMD EPYC).", "r²SCAN+rVV10 relaxation, perturbation theory and Allen–Feldman sums in our DFT code, 5 runs (95 to 101 atoms): 673 to 996 s each on 16 vCPUs (AMD EPYC)."]}